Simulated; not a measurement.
{"formula": "KAu2UI8", "space_group": "P-1", "property": "Bader charges", "method": {"name": "r²SCAN+rVV10, with Bader's analysis of the density", "program": "our DFT code", "known_error": "In our tests on over 100 crystals, our DFT code's and VASP's mean charges of an element differed by 0.01 e in the median, and by about 0.3 e at most, in perchlorates, where our DFT code's match a calculation with all the electrons."}, "notes": ["Sites are numbered by element in the order of the structure's list, and are given only where an element's atoms differ by 0.05 e or more.", "A Bader charge is not an oxidation state: in a salt it's usually smaller, and in an alloy it also counts how the atoms share the space.", "Our own script averages the atoms' charges, and gives any maximum of the density on a bond between two like atoms of a non-metal or metalloid to those atoms.", "The values leave out spin–orbit coupling.", "The remaining notes are on the crystal's structure and ground state.", "A partly filled 5f shell has several states in r²SCAN, and a calculation can end in one that is up to 0.1 eV per atom above the lowest, with another gap and another ranking of the magnetic orders.", "The ground state's moments on uranium are the spins alone, without the orbital moments that spin–orbit coupling brings. The real moments on uranium, and their order, may be quite different, or they may vanish.", "r²SCAN puts the filled 5f levels of uranium too high and the empty ones too low, so the real gap may be much wider than r²SCAN's, as it was by 1.5 to 2 eV in our tests of three dioxides.", "r²SCAN+rVV10 can choose the wrong magnetic order, or give one to a crystal that really has none."], "caution": "The crystal's structure or ground state is in some doubt; see the notes after the results.", "values": {"mean_charges_e": {"K": 0.83, "Au": -0.02, "U": 1.95, "I": -0.34}, "charges_of_unlike_sites_e": {"I1": -0.21, "I2": -0.47, "I3": -0.35, "I4": -0.33}, "mean_basin_volumes_Å3": {"K": 22.2, "Au": 29.7, "U": 20.6, "I": 47.0}}, "structure": {"cell": {"a": 7.375, "b": 7.98, "c": 9.497, "alpha": 76.64, "beta": 89.55, "gamma": 64.11}, "sites": [["K", "1a", 0, 0, 0], ["Au", "2i", 0.0653, 0.5739, 0.7556], ["U", "1b", 0, 0, 0.5], ["I", "2i", 0.2175, 0.2452, 0.4633], ["I", "2i", 0.2879, 0.7529, 0.3347], ["I", "2i", 0.2682, 0.2588, 0.9614], ["I", "2i", 0.3047, 0.7718, 0.7574]], "relaxed_in": "r²SCAN+rVV10", "starting_structure": "a calculated one from the Alexandria database"}, "ground_state": {"method": "r²SCAN+rVV10", "program": "our DFT code", "energy_above_hull_meV_per_atom": 58, "magnetic_order": "antiferromagnetic"}, "notes_on_the_results": {"notes": ["The remaining notes are on the crystal's structure and ground state.", "The crystal's relaxation moved far from the starting structure.", "The ground state's band edges weren't searched for again with spin–orbit coupling, so its gap with that may be too wide."]}, "run_times": {"this_property": ["Our DFT code, r²SCAN+rVV10 single point with Bader charges (24 atoms, 60 k-points, spin-polarised): 6.3 min on 16 vCPUs (Intel Xeon)."]}}